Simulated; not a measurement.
{"formula": "PSe", "space_group": "P2_1/c", "property": "effective masses", "method": {"name": "r²SCAN+rVV10 without spin–orbit coupling or phonons, as the bare bands' conductivity masses, averaged over each edge's carriers at 300 K", "program": "The DFT code and BoltzTraP2 26.3.1", "known_error": "We have no test on bands as narrow as its holes', whose masses depend strongly on the functional, and whose real carriers often hop as small polarons, while in our tests the electrons' masses of 12 semiconductors were 8% off HSE06's."}, "notes": ["A carrier's mass is the harmonic mean over directions.", "The distance to the next band is the least at one k-point, among the states within 0.1 eV of the edge.", "Coordinates of k are in the reciprocal axes of the conventional cell.", "The remaining notes are on the crystal's structure and ground state.", "The gap in r²SCAN+rVV10 is typically 20 to 30% too narrow, by our tests."], "caution": "Some of these results are doubtful; see the notes after them.", "values": {"electron_mass_mₑ": 1.4, "electron_masses_by_direction_mₑ": {"along b": 0.7, "at 11° from the normal to the ab plane": 2.4, "at 11° from a": 3.0}, "electron_density_of_states_mass_mₑ": 3.0, "effective_density_of_conduction_states_at_300_K_per_cm3": 1.3e+20, "conduction_bottom_at": "near k = (0.33, 0.29, 0.1)", "distance_to_the_next_conduction_band_eV": 0.0, "hole_mass_mₑ": 3.9, "hole_masses_by_direction_mₑ": {"at 4° from the normal to the ab plane": 3.2, "along b": 3.9, "at 4° from a": 5.0}, "hole_density_of_states_mass_mₑ": 8.8, "effective_density_of_valence_states_at_300_K_per_cm3": 6.5e+20, "valence_top_at": "near k = (0.16, 0.31, −0.5)", "distance_to_the_next_valence_band_eV": 0.0}, "structure": {"cell": {"a": 11.145, "b": 7.328, "c": 11.443, "beta": 115.52}, "sites": [["P", "4e", 0.17, 0.1941, 0.2413], ["P", "4e", 0.1747, 0.6295, 0.3061], ["P", "4e", 0.2648, 0.0062, 0.1565], ["P", "4e", 0.3271, 0.6922, 0.9467], ["Se", "4e", 0.1059, 0.7141, 0.6149], ["Se", "4e", 0.1945, 0.0521, 0.428], ["Se", "4e", 0.3274, 0.0801, 0.8069], ["Se", "4e", 0.4393, 0.6078, 0.8308]], "relaxed_in": "r²SCAN+rVV10", "starting_structure": "a calculated one from the Materials Project"}, "ground_state": {"method": "r²SCAN+rVV10", "program": "dft", "energy_above_hull_meV_per_atom": 0, "magnetic_order": "none"}, "notes_on_the_results": {"notes": ["The valence band comes within 0.02 eV of its top at a point near k = (0.23, 0, 0.36) too.", "HSE06 puts the valence top near k = (0.25, 0.33, −0.5), so the holes' masses may differ from these.", "The remaining notes are on the crystal's structure and ground state.", "Learned potentials relaxed some other structures of this formula and put them higher, and DFT didn't calculate them, so one may still be lower."]}, "run_times": {"this_property": ["r²SCAN+rVV10 single point with band energies, 6 runs (32 atoms, 12 k-points): from 14 s (bands at 2 k-points) to 3.5 min (bands at 320 k-points) on 16 vCPUs (AMD EPYC), summing to 9.0 min.", "BoltzTraP2, band interpolation and Boltzmann transport (32 atoms, 17 bands, 422 irreducible k-points): 7 s on 4 vCPUs (AMD EPYC).", "Together these used 2.4 vCPU-hours."]}}